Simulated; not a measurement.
{"step": "MoH2(Cp)* → MoH2* + (Cp)*", "abbreviations": {"Cp": "cyclopentadienyl, C5H5"}, "face": "β-Mo₂N(001)", "about": "Part of a network of reactions for the thermal atomic layer deposition of Mo2N on itself. The slab was cut from the crystal at rev-vdW-DF2's lattice (a = 4.244, c = 7.987 Å), and is 10.3 Å thick, with its lowest 67% of atoms held and Mo and N outermost. In rev-vdW-DF2 it had the lowest surface energy of 12 endings with the film's own formula, of 8 low-index faces that aren't polar, each in its smallest cell. In rev-vdW-DF2's tests of this slab with Cl, CO and an adatom, a finer k-mesh than the energies' moved an energy of adsorption by up to 0.03 eV (1.3%), a wider cell (where the site was the same) by 0.01 eV (0.4%), and more held layers by 0.01 eV (0.6%), where the percentages are of those energies' mean size. In rev-vdW-DF2 3.5% of the bulk crystal's phonon modes are imaginary, down to 125i cm⁻¹, so it may distort, though this slab didn't. By that functional's static energies this ending would take up more N wherever the film is stable, so a lone fragment here binds to a face that would probably be partly covered. Vibrations are taken on a rigid slab, so by the reduced mass the stretch of a bond to one of its N, other than H's, can be a quarter or more too low. The film is taken to be this form of the crystal, though it may grow in another, or be amorphous.", "method": "Plane-wave PAW DFT in our DFT code. rev-vdW-DF2 made the structures and vibrations, from starts that learned potentials proposed, and r²SCAN+rVV10, optB88-vdW and RPBE are single points on those structures. optB88-vdW is close kin to rev-vdW-DF2, so their agreement shows little, and RPBE has no dispersion, so it binds large fragments too weakly. A star marks what is adsorbed. Each fragment is alone in its cell on a clean face, where a film that grows is crowded and rough. Energies are electronic, with no zero-point energy unless they say so. The slab is Mo72N36, with its lowest 72 atoms held, in a cell of 1.08 nm² by 27.5 Å, with a dipole correction. Its k-mesh is 2×2 shifted for structures and 3×3 shifted for energies, which are extrapolated from a Gaussian smearing of 0.2 eV. Each energy had a search for lower electronic states. rev-vdW-DF2's also tested for a magnet, and the other methods have spin only where it found one. Wavenumbers are with the slab held still, so by the reduced mass the stretch of a bond to one of its atoms is too low, by up to about half where that atom is much the lighter. Reactants and products are each at their lowest found, and apart, from runs that aren't among those timed here. Atoms count as bonded within 1.22 times the sum of their covalent radii plus 0.1 Å, and hollows of different stacking aren't told apart.", "search": "The learned potential PET-MAD began 64 scans, and refined the lowest. Another learned potential climbed from 32 copies of the lowest tops. DFT tried 3 of the lowest paths, and a lower one may exist. Moves between sites and conformers are taken to be faster than the step. One calculator jumped between all these structures, which is the likely cause of any warning on its trajectory's energy.", "known_errors": ["Against 15 barriers of small molecules on Ru, Rh, Ir and NiAl, derived from measurements (three are those of functionals that match molecular beams, one of them RPBE), the mean absolute error was 0.41 eV (46% of the mean size) in rev-vdW-DF2, 0.50 (55%) in r²SCAN+rVV10, 0.35 (39%) in optB88-vdW and 0.16 (18%) in RPBE. On average rev-vdW-DF2 put the 7 from the gas 0.56 eV (77%) too low, the 5 splittings on the surface 0.29 eV (31%) too low and the 3 recombinations 0.28 eV (22%) too high. In rev-vdW-DF2, 29 differences between them of over 0.2 eV (0.87 on average) were 58% off, and 86% had the right sign. So rev-vdW-DF2 missed our pass mark (0.2 eV and 25%, with differences under 50% off and 85% right in sign). RPBE met it. Trends between faces are barely tested. No measured case had a halogen, a precursor or a large ligand, or was on Mo or a silicide.", "In all 26 whole reactions that were checked against tabulated enthalpies (of metal halides, carbonyls and RuO₄), all four methods put the way from the gaseous precursor to the film too far uphill, by a mean 1.6 to 1.9 eV a molecule (47% to 57% of the mean size). Their spread doesn't show this error, and how it's shared among the steps is unknown.", "A random 162 steps were searched again on PET-MAD alone, about three times as hard and from another seed. In rev-vdW-DF2 its top was over 0.1 eV lower (about 14% of a typical barrier) in 24, and that much higher in 11. Only 10 of the lower ones were converged saddles that lead to the products, and those were at most 0.5 eV lower.", "As a test of the program alone, VASP made r²SCAN+rVV10 single points on the same structures for 1099 steps of smaller fragments without spin. Its barriers differed from our DFT code's by a mean 0.004 eV (0.6% of their mean size), and by at most 0.03."], "outcome": "On the lowest proposed path DFT found no saddle, and its products relaxed straight back to the reactants. The path may rise further, so the barrier is a lower bound for it. The top is no stationary point: DFT relaxed it with its reacting coordinates held where PET-MAD's path was highest, and with springs on any other bond within the adsorbate that was about to part.", "top_above_the_reactants_eV": {"rev-vdW-DF2": 1.37, "r²SCAN+rVV10": 1.39, "optB88-vdW": 1.24, "RPBE": 1.45, "range": "0.21 eV, 15% of their mean size (0.15 eV without RPBE)"}, "reaction_energy_eV": {"rev-vdW-DF2": 0.61, "r²SCAN+rVV10": 0.69, "optB88-vdW": 0.59, "RPBE": 1.13, "range": "0.54 eV, 72% of their mean size (0.10 eV without RPBE)", "signs": "agree"}, "rates": {"about": "By transition-state theory, at kT/h over the highest in free energy of the top and the two sides, with no tunnelling, diffusion or count of equivalent paths. Where two fragments meet, a constant is per site, and is to be multiplied by both coverages. The adsorbate's atoms vibrate harmonically on a rigid slab, with imaginary modes and those under 50 cm⁻¹ raised to that, which understates the entropy of what is loosely bound.", "°C": [200, 300, 400], "forward": {"rev-vdW-DF2_zero_point_change_to_the_top_eV": -0.06, "rev-vdW-DF2_prefactor_over_the_top_at_300_°C_per_s": "3.3e+12", "log10_rate_constant_per_s": {"rev-vdW-DF2": [-1.5, 1.0, 2.7], "r²SCAN+rVV10": [-1.7, 0.8, 2.6], "optB88-vdW": [-0.1, 2.2, 3.7], "RPBE": [-2.3, 0.3, 2.2], "range": [2.2, 1.9, 1.5], "range_without_RPBE": [1.6, 1.4, 1.1]}}, "backward": {"rev-vdW-DF2_zero_point_change_to_the_top_eV": 0.03, "rev-vdW-DF2_prefactor_over_the_top_at_300_°C_per_s": "2.0e+13", "log10_rate_constant_per_s": {"rev-vdW-DF2": [4.7, 6.3, 7.3], "r²SCAN+rVV10": [5.4, 6.8, 7.8], "optB88-vdW": [6.0, 7.3, 8.2], "RPBE": [9.6, 10.2, 10.7], "range": [4.9, 3.9, 3.4], "range_without_RPBE": [1.3, 1.0, 0.9]}}}, "in_rev-vdW-DF2": {"apart": {"MoH2(Cp)*": "Mo to 4 Mo; H to 1 Mo (×2)", "MoH2*": "Mo to 4 Mo; H to 1 Mo (×2)", "(Cp)*": "C to 1 Mo (×2); C to 2 Mo (×2); H to 1 Mo (×2)"}, "along_the_path": {"before": {"eV_against_the_top_on_the_structures_mesh": -0.44, "parting_Mo1–C6_Å": 2.32, "bonded": "Mo to 3 Mo and 1 N; C to 1 Mo (×4); C to 2 Mo; H to 1 Mo (×2)"}, "top": {"eV_against_the_top_on_the_structures_mesh": 0.0, "parting_Mo1–C6_Å": 2.29, "bonded": "Mo to 3 Mo and 1 N; C to 1 Mo; H to 1 Mo (×2)"}}, "at_the_top": {"bonds_to_the_slab_Å": {"Mo1–N(s)": [2.14], "Mo1–Mo(s)": [2.27, 2.87, 3.12], "C2–Mo(s)": [2.68], "H12–Mo(s)": [2.01], "H13–Mo(s)": [1.9]}, "own_bonds_Å": {"C2–C4": 1.43, "Mo1–C6": 2.29, "C4–C6": 1.42, "Mo1–C8": 2.48, "C6–C8": 1.44, "C2–C10": 1.41, "C8–C10": 1.43, "Mo1–H12": 1.88, "Mo1–H13": 1.89}, "bader_charge_e": -0.35, "bader_charges_e": {"Mo1": 0.94, "C2": -0.15, "C4": -0.08, "C6": -0.2, "C8": -0.17, "C10": -0.03}, "work_function_eV": {"clean": 4.15, "with_it": 3.9}, "d_band_centre_of_the_bonded_atoms_when_clean_eV": -0.32, "largest_move_of_a_slab_atom_Å": 0.23, "wavenumbers_cm-1": "49i 62 88 120 150 157 192 214 320 516 565 574 598 701 744 748 804 810 835 870 966 997 1021 1046 1050 1098 1101 1228 1245 1319 1331 1348 1388 1415 2924 3100 3109 3115 3134", "structure_Å": "Mo1 0.00 0.00 1.61; C2 -0.83 3.01 2.38; H3 -0.98 4.06 2.05; C4 0.42 2.43 2.76; H5 1.41 2.88 2.60; C6 0.17 1.26 3.51; H7 0.91 0.72 4.10; C8 -1.25 1.03 3.48; H9 -1.79 0.28 4.05; C10 -1.84 2.15 2.83; H11 -2.91 2.30 2.69; H12 -0.88 -1.66 1.68; H13 1.85 0.34 1.64; Mo(s) -0.94 0.68 -0.35; N(s) 0.74 -1.03 -0.12; Mo(s) 2.12 0.62 -0.22; Mo(s) -0.94 -2.37 -0.20; Mo(s) -0.88 3.60 -0.24"}}, "notes": ["Another path has a saddle in rev-vdW-DF2, at +0.69 eV from this top."], "run_times": ["a search for a fragment's poses with the learned potential PET-MAD (121 atoms): 933 s on 16 vCPUs (Intel Xeon).", "a search for a step's saddles with the learned potential PET-MAD (121 atoms): 4,742 s on 16 vCPUs (AMD EPYC).", "rev-vdW-DF2 search for a saddle and its ends in our DFT code, with the learned potential PET-MAD choosing the steps (121 atoms): 6,892 s on 16 vCPUs (Intel Xeon).", "rev-vdW-DF2 relaxation of a slab in our DFT code (108 atoms): 56 s on 16 vCPUs (AMD EPYC).", "rev-vdW-DF2 single point on a slab in our DFT code, with a search for lower electronic states, 3 runs (108 to 121 atoms): 31 to 1,487 s each on 16 vCPUs (AMD EPYC, Intel Xeon).", "r²SCAN+rVV10 single point on a slab in our DFT code, with a search for lower electronic states, 2 runs (108 to 121 atoms): 227 to 461 s each on 16 vCPUs (AMD EPYC, Intel Xeon).", "optB88-vdW single point on a slab in our DFT code, with a search for lower electronic states, 2 runs (108 to 121 atoms): 95 to 121 s each on 16 vCPUs (AMD EPYC, Intel Xeon).", "RPBE single point on a slab in our DFT code, with a search for lower electronic states, 2 runs (108 to 121 atoms): 122 to 141 s each on 16 vCPUs (Intel Xeon).", "searches for saddles and their ends with a learned potential, and not DFT (121 atoms): 30 s on one shared H100.", "rev-vdW-DF2 force constants of an adsorbate by finite differences in our DFT code, 3 runs (121 atoms): 590 to 1,468 s each on 16 vCPUs (AMD EPYC, Intel Xeon)."]}